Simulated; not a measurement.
{"fragment": "Ru(C2H4)Cl3", "formula": "RuC2H4Cl3", "face": "RuAl(110)", "about": "Part of a network of reactions for the thermal atomic layer deposition of RuAl on itself. The slab was cut from the crystal at rev-vdW-DF2's lattice (a = 2.993 Å), and is 6.3 Å thick, with its lowest 50% of atoms held and Al and Ru outermost. In rev-vdW-DF2 its surface energy is 42% above that of the lowest face that was tried, (100), at chemical potentials midway between those of the film's equilibria with its two neighbouring solids. In rev-vdW-DF2's tests of this slab with Cl, CO and an adatom, a finer k-mesh than the energies' moved an energy of adsorption by up to 0.007 eV (0.4%), a wider cell (where the site was the same) by 0.01 eV (0.6%), and more held layers by 0.05 eV (2.7%), where the percentages are of those energies' mean size. The clean slab has no moment in rev-vdW-DF2, but r²SCAN+rVV10 has a magnetic state that is 1 meV an atom lower, which isn't used.", "method": "Plane-wave PAW DFT. rev-vdW-DF2 made the structures and vibrations, from starts that learned potentials proposed, and r²SCAN+rVV10, optB88-vdW and RPBE are single points on those structures. optB88-vdW is close kin to rev-vdW-DF2, so their agreement shows little, and RPBE has no dispersion, so it binds large fragments too weakly. A star marks what is adsorbed. Each fragment is alone in its cell on a clean face, where a film that grows is crowded and rough. Energies are electronic, with no zero-point energy unless they say so. The slab is Al32Ru32, with its lowest 32 atoms held, in a cell of 1.01 nm² by 25 Å, with a dipole correction. Its k-mesh is 2×2 shifted for structures and 3×3 for energies, which are extrapolated from a Gaussian smearing of 0.2 eV. Each energy had a search for lower electronic states. rev-vdW-DF2's also tested for a magnet, and the other methods have spin only where it found one. Free molecules and solids were relaxed in rev-vdW-DF2 too, in cells and meshes of their own, and each method has one cutoff for them and the slab. Atoms count as bonded within 1.22 times the sum of their covalent radii plus 0.1 Å, and hollows of different stacking aren't told apart. Wavenumbers are with the slab held still, so by the reduced mass the stretch of a bond to one of its atoms is too low, by up to about half where that atom is much the lighter.", "search": "The learned potential PET-MAD relaxed 112 starts, which were made by docking it at random sites. It then tried 96 changes to the lowest. Another learned potential relaxed 144 more starts. DFT relaxed 5 of the proposed structures.", "known_errors": ["Against 9 binding energies of H, O and small molecules on Ru, Rh and Ir, derived from measurements, the mean absolute error was 0.33 eV (29% of the mean size) in rev-vdW-DF2, 0.49 (43%) in r²SCAN+rVV10, 0.33 (29%) in optB88-vdW and 0.29 (25%) in RPBE. In rev-vdW-DF2, all of them were too strong. RPBE's error is mostly that of NH₃ and two alkanes, which it binds too weakly or not at all. In rev-vdW-DF2, 7 differences between them of over 0.2 eV (0.61 on average) were 25% off, and 100% had the right sign. So rev-vdW-DF2 missed our pass mark (0.2 eV and 25%, with differences under 50% off and 85% right in sign). Trends between faces are barely tested. No measured case had a halogen, a precursor or a large ligand, or was on Mo or a compound.", "In all 26 whole reactions that were checked against tabulated enthalpies (of metal halides, carbonyls and RuO₄), all four methods put the way from the gaseous precursor to the film too far uphill, by a mean 1.6 to 1.9 eV a molecule (47% to 57% of the mean size). Their spread doesn't show this error, and how it's shared among the steps is unknown.", "A random 75 early fragments were searched again, about three times as hard and from another seed. In rev-vdW-DF2 that found a state over 0.1 eV lower (3% of a mean formation energy) in 6 of them, by at most 0.8 eV. The larger ones among them had had about 50 to 65 starts on PET-MAD, where later ones have 112."], "first_starts_that_became_something_else_on_PET-MAD": {"Ru(C2H4)Cl2* + Cl*": 6, "RuH(CH2CH)Cl2* + Cl*": 2, "Ru(CH2CH)Cl3* + H*": 1, "Ru(C2H2)Cl2* + Cl* + 2 H*": 1, "others": 5}, "formation_energy_eV": {"reaction": "Ru(solid) + 2 CH4(g) + 3 HCl(g) → Ru(C2H4)Cl3* + 3.5 H2(g)", "rev-vdW-DF2": -1.43, "r²SCAN+rVV10": -1.71, "optB88-vdW": -1.58, "RPBE": 0.64, "range": "2.35 eV, 175% of their mean size (0.28 eV without RPBE)", "signs": "differ, but only by RPBE's"}, "in_rev-vdW-DF2": {"bonded": "Ru to 1 Al and 3 Ru; C to 1 Ru (×2); Cl to 1 Ru (×3)", "bonds_to_the_slab_Å": {"Ru1–Al(s)": [2.31], "Ru1–Ru(s)": [3.06, 3.13, 3.14], "C2–Ru(s)": [2.21], "C5–Ru(s)": [2.19], "Cl8–Ru(s)": [2.38], "Cl9–Ru(s)": [2.38], "Cl10–Ru(s)": [2.38]}, "own_bonds_Å": {"Ru1–C5": 2.26, "C2–C5": 1.45, "Ru1–H7": 1.84, "C5–H7": 1.17, "Ru1–Cl8": 2.41, "Ru1–Cl9": 2.36, "Ru1–Cl10": 2.39}, "bader_charge_e": -1.48, "bader_charges_e": {"Ru1": 0.18, "C2": -0.17, "C5": -0.24, "Cl8": -0.45, "Cl9": -0.45, "Cl10": -0.45}, "work_function_eV": {"clean": 4.91, "with_it": 4.91}, "d_band_centre_of_the_bonded_atoms_when_clean_eV": -0.83, "largest_move_of_a_slab_atom_Å": 0.34, "wavenumbers_cm-1": "49 59 73 127 148 158 189 211 221 230 235 254 279 287 302 356 441 667 787 902 965 1090 1145 1174 1377 1423 2188 2989 3016 3060", "poses_and_their_eV_above_it_on_the_structures_mesh": [["Ru to 1 Al and 3 Ru; C to 1 Ru (×2); Cl to 1 Ru (×3)", 0.0], ["Ru to 1 Al and 2 Ru; C to 1 Al and 2 Ru; C to 1 Ru; Cl to 1 Ru (×3)", 0.01], ["Ru to 2 Al and 2 Ru; Cl to 2 Ru (×3)", 0.06], ["Ru to 2 Al and 2 Ru; C to 1 Al and 2 Ru; H to 1 Ru; C to 1 Ru; Cl to 1 Ru; Cl to 1 Al and 1 Ru (×2)", 0.23], ["Ru to 2 Al and 2 Ru; C to 1 Ru (×2); H to 1 Ru; Cl to 1 Al and 2 Ru; Cl to 1 Ru; Cl to 2 Ru", 0.25]], "structure_Å": "Ru1 0.00 0.00 1.98; C2 -1.60 2.91 2.27; H3 -1.61 3.96 2.55; H4 -2.50 2.37 2.60; C5 -0.34 2.20 2.38; H6 0.55 2.78 2.64; H7 -0.42 1.33 3.16; Cl8 0.43 -2.30 2.54; Cl9 2.28 0.37 2.47; Cl10 -2.30 -0.42 2.45; Al(s) -0.05 -0.02 -0.34; Ru(s) 2.54 0.03 0.12; Ru(s) 0.73 -2.47 0.19; Ru(s) -0.86 2.38 0.25; Ru(s) -2.63 -0.10 0.11"}, "run_times": ["a search for a fragment's poses with the learned potential PET-MAD (74 atoms): 329 s on 16 vCPUs (Intel Xeon).", "relaxations with a learned potential, and not DFT (74 atoms): 28 s on one shared H100.", "rev-vdW-DF2 relaxation of a slab, 6 runs (64 to 74 atoms): 22 to 347 s each on 16 vCPUs (AMD EPYC, Intel Xeon).", "rev-vdW-DF2 single point on a slab, with a search for lower electronic states, 4 runs (64 to 74 atoms): 15 to 615 s each on 16 vCPUs (AMD EPYC, Intel Xeon).", "r²SCAN+rVV10 single point on a slab, with a search for lower electronic states, 2 runs (64 to 74 atoms): 141 to 202 s each on 16 vCPUs (AMD EPYC, Intel Xeon).", "optB88-vdW single point on a slab, with a search for lower electronic states, 2 runs (64 to 74 atoms): 29 to 66 s each on 16 vCPUs (AMD EPYC, Intel Xeon).", "RPBE single point on a slab, with a search for lower electronic states, 2 runs (64 to 74 atoms): 24 to 82 s each on 16 vCPUs (AMD EPYC, Intel Xeon).", "rev-vdW-DF2 force constants of an adsorbate by finite differences in the DFT code, 2 runs (74 atoms): 451 to 651 s each on 16 vCPUs (AMD EPYC, Intel Xeon)."]}